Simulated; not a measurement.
{"property": "adsorption energy", "adsorbate": "AlCl3", "adsorbate_name": "aluminium trichloride", "adsorbate_formula": "AlCl3", "surface": "bare MgO(100)", "series": ["Adsorption of the methylaluminium chlorides on bare MgO(100), changing the number of Cl", "Adsorption of compounds of Al on bare MgO(100), changing the ligands", "Adsorption of AlCl3 on bare oxides, changing the oxide"], "definition": "The energy of the slab with one adsorbate, less those of the relaxed clean slab and the free adsorbate, so that a negative one means binding. It has no zero-point, thermal or spin–orbit term.", "method": "Plane-wave PAW DFT, with a dipole correction and Gaussian smearing of 0.01 eV, extrapolated to none. r²SCAN+rVV10 relaxed the slabs at a cutoff of 570 eV with the Γ point. rev-vdW-DF2, RPBE-D3, HSE06-D3 and ωB97M-V are self-consistent single points on those structures, at 510 eV (570 for ωB97M-V). D3 is the dftd3 library's, with zero damping for RPBE and Becke–Johnson damping for HSE06. The free adsorbate is in a box, at Γ. The DFT code's cutoffs are the middle of a smooth edge, and its single points have its search for lower electronic states. The slab's runs have no spin, and that with the adsorbate was tested for a magnetic state.", "slab": "The slab was cut from the bulk crystal, with 3 planes, of which the lowest is held. Its back is bare and relaxed. Its cell has 48 Mg and 48 O, and one adsorbate on one side, which is 0.71 per nm².", "search": "The learned potential PET-MAD with D3 and another learned potential proposed poses from 208 starts and 48 further moves. DFT took a few steps in 7 trials, and went on to relax 2. The search was for the whole molecule, and didn't look for its reactions, whose products may lie much lower. Starts were put in contact, so a barrier may lie between the gas and a structure here.", "known_errors": "Against 25 measured energies of small molecules on bare MgO, TiO₂ and ZnO, r²SCAN+rVV10 passed our check. It missed them by 0.12 eV on average (20% of their mean), always binding too strongly, and changes between like cases by 0.08 eV (23%). The other methods' errors in the energies were 9% in rev-vdW-DF2, 17% in RPBE-D3, 24% in HSE06-D3 and 19% in ωB97M-V. None of those adsorbates had Al or Cl, so this case counts as unchecked. In 76 adsorptions of molecules on silicon and, less often, its oxide and nitride, mostly weak ones, the mean differences from our values corrected to CCSD(T) were 8% (0.05 eV) for r²SCAN+rVV10, 10% for rev-vdW-DF2, 12% for ωB97M-V, 15% for RPBE-D3 and 17% for HSE06-D3. In 70 random cases, two searches that were at least as thorough as this one differed by over 0.05 eV in five (by up to 1.2 eV, or about 50%), and in a sixth only one of them found a minimum with the molecule whole. So a lower structure is missed in a few per cent or more. In 25 cases, 1.3 to 2 times the area moved the energy by 0.02 eV on average (1%), and 0.19 at most. In 27 cases on nine crystalline faces, a slab half as thick again moved it by 0.01 eV on average (1%) and 0.08 at most, but on rutile TiO₂(110) the thickness moved it by up to 0.3 eV (12%).", "notes": ["The energies count from a single molecule, but its vapour can be largely dimers or larger clusters, from which it would bind less strongly."], "adsorption_energy_eV": {"r²SCAN+rVV10": -2.9, "rev-vdW-DF2": -2.54, "RPBE-D3": -2.73, "HSE06-D3": -3.26, "ωB97M-V": -2.92}, "agreement": "The 5 functionals agree on the sign. They span 0.72 eV, or 25% of r²SCAN+rVV10's value.", "the_same_from_half_of_Al2Cl6_eV": {"r²SCAN+rVV10": -2.19, "rev-vdW-DF2": -1.91, "RPBE-D3": -2.16, "HSE06-D3": -2.54, "ωB97M-V": -2.23}, "log10_of_the_desorption_rate_per_s": {"about": "Only an estimate, which takes the binding energy for the barrier. Its prefactor of 1e16 per second is assumed, and could be off by two or three powers of ten. Each 0.1 eV of error in the energy is about another, and r²SCAN+rVV10 mostly binds too strongly, so the true rate is probably higher, and may lie outside the range. A reaction may come first.", "150 °C": {"r²SCAN+rVV10": -19, "range_over_the_functionals": [-23, -14]}, "300 °C": {"r²SCAN+rVV10": -10, "range_over_the_functionals": [-13, -6]}}, "in_r²SCAN+rVV10": {"geometry": {"about": "A bond here is a distance within 0.4 Å of the sum of two covalent radii, or 0.3 Å with H.", "binding": "Its Al is bonded to 1 O of the surface; 2 of its Cl are each bonded to 1 Mg of the surface.", "bonds_to_the_surface": {"adsorbate Al (which had bonds to 3 Cl) to surface O (which had bonds to 5 Mg)": {"ang": [1.78], "bond_index_ICOBI": [0.66]}, "adsorbate Cl (which had bonds to 1 Al) to surface Mg (which had bonds to 5 O)": {"ang": [2.67, 2.67], "bond_index_ICOBI": [0.09, 0.09]}}, "height_of_its_lowest_Al_over_the_outermost_Mg_and_O_ang": 2.21, "its_most_changed_bonds_free_and_adsorbed_ang": {"Al–Cl": [[2.066, 2.153], [2.066, 2.152], [2.066, 2.124]]}, "angles_free_and_adsorbed_deg": {"at its bonded Al": [[120.0, 120.0, 120.0], [107.0, 113.5, 113.5]]}, "largest_move_in_the_slab_but_for_H_ang": {"O": 0.43}, "shortest_distance_to_its_periodic_images_ang": 8.4}, "parts_of_the_energy_eV": {"straining_the_slab": 0.89, "straining_the_adsorbate": 0.78, "joining_the_two_in_those_shapes": -4.57}, "rVV10's_term_within_the_whole_eV": -0.33, "bader_charges_e": {"net_on_the_adsorbate's_atoms": -0.08, "at_its_closest_bonds_before_and_after": {"adsorbate Al (which had bonds to 3 Cl)": [2.44, 2.49], "surface O (which had bonds to 5 Mg)": [-1.74, -1.76], "adsorbate Cl (which had bonds to 1 Al)": [-0.81, -0.86], "surface Mg (which had bonds to 5 O)": [1.74, 1.75]}}, "dipole_of_the_free_adsorbate_debye": 0.0, "shift_of_the_vacuum_level_on_adsorption_eV": 1.04, "vibrations": {"about": "Harmonic and unscaled. The slab is fixed but for atoms bonded to the adsorbate (unless 6.5 or more times as heavy as their partner), so some modes are partly the slab's. The zero-point change is with all of it fixed. The adsorbed list has only modes with over 12% of their kinetic energy on the adsorbate, so it may lack the Al–O and Mg–Cl stretching against the surface, in which mostly the slab's lighter atom moves. Modes against the surface are rough, and those under 100 cm⁻¹ aren't listed.", "free_per_cm": [626, 624, 385, 200, 146, 145], "adsorbed_per_cm": [689, 543, 510, 426, 389, 379, 365, 224, 155, 151, 131, 126], "change_of_zero_point_energy_on_adsorption_eV": 0.04}, "other_relaxed_structures": [{"binding": "Its Al is bonded to 1 O of the surface; 1 of its Cl is bonded to 1 Mg of the surface.", "closest_bonds": ["adsorbate Al (which had bonds to 3 Cl) to surface O (which had bonds to 5 Mg), 1.77 Å", "adsorbate Cl (which had bonds to 1 Al) to surface Mg (which had bonds to 5 O), 2.63 Å"], "energy_from_the_same_zero_eV": -2.9}], "structure": {"about": "In Å, from the slab's nearest atom, with z along the outward normal.", "cell_ang": [[11.866, 0.0, 0.0], [0.0, 11.866, 0.0], [0.0, 0.0, 25.0]], "adsorbate": ["Al -0.20 0.00 1.77", "Cl -1.38 1.73 2.27", "Cl -1.38 -1.73 2.27", "Cl 1.73 0.00 2.65"], "nearest_atoms_of_the_slab": ["O 0.00 0.00 0.00", "Mg -1.57 1.57 -0.39", "Mg -1.57 -1.57 -0.39", "Mg 1.55 1.54 -0.44", "Mg 1.55 -1.54 -0.44", "O 0.01 2.96 -0.47", "O 0.01 -2.96 -0.47", "O 2.96 0.00 -0.48", "O -3.00 2.99 -0.47", "O -3.00 -3.00 -0.47", "O -2.97 0.00 -0.45", "Mg -1.49 4.46 -0.47", "Mg -1.49 -4.46 -0.47"]}}, "orbital_levels_from_the_vacuum_eV": {"about": "A thin slab's edges differ from a thick crystal's, and may be those of either face. An empty level within 1.2 eV of the vacuum is left out.", "r²SCAN+rVV10": {"clean_slab_over_the_whole_zone": {"highest_filled": -5.45, "lowest_empty": -1.36}, "free_adsorbate": {"highest_filled": -8.32, "lowest_empty": -1.8}, "with_the_adsorbate_on_the_mesh": {"highest_filled": -6.46, "lowest_empty": -2.29, "shares_of_those_on_the_adsorbate": [0.0, 0.02]}}, "HSE06": {"clean_slab_over_the_whole_zone": {"highest_filled": -6.1, "lowest_empty": -1.22}, "free_adsorbate": {"highest_filled": -9.01, "lowest_empty": -1.85}, "with_the_adsorbate_on_the_mesh": {"highest_filled": -7.17, "lowest_empty": -2.2, "shares_of_those_on_the_adsorbate": [0.0, 0.02]}}}, "runs_below": "They are those on the slab with its adsorbate, and any that ran out of memory. The references' had like inputs, and are left out with their warnings. The first steps were stopped after six on purpose, which the DFT code can call a failure.", "run_times": ["relaxations with a learned potential, and not DFT (100 atoms): 14 s on one shared H100.", "search for poses with the learned potential PET-MAD-S 1.6.0 and D3 (100 atoms): 646 s on 16 vCPUs (AMD EPYC).", "r²SCAN+rVV10 first steps from several poses in the DFT code, 2 runs (100 atoms): 182 to 259 s each on 8 vCPUs (AMD EPYC).", "r²SCAN+rVV10 relaxation (100 atoms): 48 s on 8 vCPUs (AMD EPYC).", "r²SCAN+rVV10 forces at displaced structures, for vibrations, in the DFT code (100 atoms): 1,256 s on 8 vCPUs (AMD EPYC).", "r²SCAN+rVV10 single point, 2 runs (100 atoms): 102 to 184 s each on 8 vCPUs (AMD EPYC).", "rev-vdW-DF2 and RPBE single points (100 atoms): 31 s on 8 vCPUs (AMD EPYC).", "HSE06 single point (100 atoms): 16 s on one H200.", "ωB97M-V single point (100 atoms): 19 s on one H200."]}